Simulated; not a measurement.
{"series": "Capture at the levels of Sn_C–Sn_C in diamond", "what_changes": "the charge", "about": "These values are gathered from the members' own records, and the series may have further members that aren't given here. A pair of members is compared in the methods that have both. The methods disagree on it if two put it in opposite orders, each by more than any stated margin, and it's otherwise too close to tell if one is within that margin. Signs are counted likewise. A percentage is null where the mean size is within the margin. Agreement between methods doesn't show that they're right.", "quantities": [{"quantity": "the level above the valence band, in eV", "methods_and_checks": ["DFT, in supercells of 120 to 224 sites, with the screened hybrid HSE06, r²SCAN with 1/ε∞ of exact exchange (DD-r²SCAN), the middle-range hybrid HISS and plain r²SCAN. Each has its own band edges and its own curves, along the line between the two charges' minima. A small v is a vacancy. HSE06's levels passed their lab check, missing 55 measured ones, mostly in Si, Ge and GaN, by 0.13 eV on average (10% of the gap), while HISS's and r²SCAN's failed it. HSE06's differences within a host missed by 0.14 eV, nearly their own mean size, its only three in oxides were about 0.4 eV too shallow, and no gate oxide or silicon nitride was checked."], "members": [{"member": "(+2/+1)", "note": "Its own record has further notes.", "HSE06": 1.08, "DD-r²SCAN": 1.2, "HISS": 1.34, "r²SCAN": 0.68}, {"member": "(+1/0)", "note": "Its own record has further notes.", "HSE06": 2.07, "DD-r²SCAN": 2.26, "HISS": 2.39, "r²SCAN": 1.7}, {"member": "(-1/-2)", "note": "-1 is never the stable charge. Its own record has further notes. In Sn_C–Sn_C(-1), Sn has left its site. In Sn_C–Sn_C(-2), Sn has left its site.", "HSE06": 4.2, "DD-r²SCAN": 4.38, "HISS": 4.62, "r²SCAN": 3.71}], "agreement": {"margin": 0.03, "all methods": {"on_each_member's_sign": {"agree": 3, "disagree": 0}, "on_each_pair's_order": {"agree": 3, "disagree": 0}}, "DD-r²SCAN against HSE06": {"on_each_member's_sign": {"agree": 3, "disagree": 0}, "on_each_pair's_order": {"agree": 3, "disagree": 0}, "mean_difference": 0.163, "mean_absolute_difference_as_percent_of_the_mean_size": 6.7, "mean_absolute_difference_in_changes_between_members_as_percent_of_their_mean_size": 2.2}, "HISS against HSE06": {"on_each_member's_sign": {"agree": 3, "disagree": 0}, "on_each_pair's_order": {"agree": 3, "disagree": 0}, "mean_difference": 0.333, "mean_absolute_difference_as_percent_of_the_mean_size": 13.6, "mean_absolute_difference_in_changes_between_members_as_percent_of_their_mean_size": 5.1}, "r²SCAN against HSE06": {"on_each_member's_sign": {"agree": 3, "disagree": 0}, "on_each_pair's_order": {"agree": 3, "disagree": 0}, "mean_difference": -0.42, "mean_absolute_difference_as_percent_of_the_mean_size": 17.1, "mean_absolute_difference_in_changes_between_members_as_percent_of_their_mean_size": 3.8}}}, {"quantity": "the mean of the two charges' relaxation energies, in eV", "methods_and_checks": ["DFT, in supercells of 120 to 224 sites, with the screened hybrid HSE06, r²SCAN with 1/ε∞ of exact exchange (DD-r²SCAN), the middle-range hybrid HISS and plain r²SCAN. Each has its own band edges and its own curves, along the line between the two charges' minima. A small v is a vacancy. These missed their lab check: 20 in HSE06, mostly in GaN, were too large by 0.17 eV on average (53% of their mean), as an offset and not a factor, though changes within a host were good to 28%."], "members": [{"member": "(+2/+1)", "note": "Its own record has further notes.", "HSE06": 0.32, "DD-r²SCAN": 0.33, "HISS": 0.36, "r²SCAN": 0.29}, {"member": "(+1/0)", "note": "Its own record has further notes.", "HSE06": 0.29, "DD-r²SCAN": 0.3, "HISS": 0.32, "r²SCAN": 0.27}, {"member": "(-1/-2)", "note": "-1 is never the stable charge. Its own record has further notes. In Sn_C–Sn_C(-1), Sn has left its site. In Sn_C–Sn_C(-2), Sn has left its site.", "HSE06": 0.25, "DD-r²SCAN": 0.28, "HISS": 0.35, "r²SCAN": 0.17}], "agreement": {"margin": 0.03, "all methods": {"on_each_member's_sign": {"agree": 3, "disagree": 0}, "on_each_pair's_order": {"agree": 0, "disagree": 0, "too_close_to_tell": 3}}, "DD-r²SCAN against HSE06": {"on_each_member's_sign": {"agree": 3, "disagree": 0}, "on_each_pair's_order": {"agree": 1, "disagree": 0, "too_close_to_tell": 2}, "mean_difference": 0.0167, "mean_absolute_difference_as_percent_of_the_mean_size": 5.8, "mean_absolute_difference_in_changes_between_members_as_percent_of_their_mean_size": 28.6}, "HISS against HSE06": {"on_each_member's_sign": {"agree": 3, "disagree": 0}, "on_each_pair's_order": {"agree": 0, "disagree": 0, "too_close_to_tell": 3}, "mean_difference": 0.0567, "mean_absolute_difference_as_percent_of_the_mean_size": 19.8, "mean_absolute_difference_in_changes_between_members_as_percent_of_their_mean_size": 100.0}, "r²SCAN against HSE06": {"on_each_member's_sign": {"agree": 3, "disagree": 0}, "on_each_pair's_order": {"agree": 2, "disagree": 0, "too_close_to_tell": 1}, "mean_difference": -0.0433, "mean_absolute_difference_as_percent_of_the_mean_size": 15.1, "mean_absolute_difference_in_changes_between_members_as_percent_of_their_mean_size": 85.7}}}]}